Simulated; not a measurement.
{"formula": "Ag3Bi3MnSe8", "space_group": "R-3m", "property": "magnetocrystalline anisotropy and orbital moments", "method": {"name": "r²SCAN with spin–orbit coupling, in the projected form, by second variation, summed by tetrahedra", "program": "dft", "known_error": "On 20 ferromagnetic metals in our tests, given their measured structures and orders, it had the measured easy direction for 16 and the anisotropy constant within a factor of two for 10, but another order can reverse its sign. r²SCAN has no unique form for spins that can tilt. On 60 random magnets with small cells, in the DFT code but with smearing, older PAW data and coarser k-meshes, the spin–orbit part in its multicollinear form, which we trust less, differed from the projected form's by a median of 21%, and had the other sign for 6. In the projected form, second variation came within 10% of self-consistent runs for 56 of the 58 of those that had both."}, "notes": ["The anisotropy is for 0 K, and includes the dipolar energy. We haven't tested the orbital moments against measurements.", "An element's sites are numbered as they come in the structure.", "The remaining notes are on the crystal's structure and ground state.", "Without a U, r²SCAN+rVV10 can turn an insulating sulfide or selenide with moments into a metal, as r²SCAN did GaV₄S₈ in our tests, though most such metals had no gap in HSE06 either.", "r²SCAN+rVV10 can give a metal moments that are too large, or that the real one lacks, and can choose the wrong order."], "caution": "Some of these results are doubtful; see the notes after them.", "structure": {"cell": {"a": 8.136, "c": 19.504}, "sites": [["Ag", "9d", 0.5, 0, 0.5], ["Bi", "9e", 0.5, 0, 0], ["Mn", "3a", 0, 0, 0], ["Se", "6c", 0, 0, 0.2449], ["Se", "18h", 0.1486, 0.8514, 0.0799]], "relaxed_in": "r²SCAN+rVV10", "starting_structure": "a calculated one from the Alexandria database"}, "values": {"anisotropy_constant_MJ_per_m3": -0.028, "anisotropy_energy_meV_per_magnetic_atom": -0.064, "easy_plane_at_right_angles_to": "c", "direction_is_clear_of_the_k_point_error": false, "spin_magnetisation_T": 0.1, "orbital_moments_μB": {"spins along c": {"Ag": 0.003, "Bi": -0.003, "Mn": 0.027, "Se2": 0.008}, "spins along a": {"Ag": 0.003, "Bi": -0.004, "Mn": 0.032, "Se2": 0.011}}}, "ground_state": {"method": "r²SCAN+rVV10", "program": "dft", "energy_above_hull_meV_per_atom": 45, "magnetic_order": "ferromagnetic"}, "notes_on_the_results": {"notes": ["Spin–orbit coupling is added to the collinear state by second variation. In r²SCAN the spin moments within atomic spheres are Mn 3.81, Se2 −0.08 μB.", "The spins come out lying in the plane at right angles to c. Along c they cost 0.064 meV per magnetic atom more, so K = −0.0277 MJ/m³, to within about 0.0180 from the k-points and how they are summed. K is too near its error, so which direction is easier isn't settled.", "In meV per magnetic atom, the energy along a less that along c is made of −0.072 from spin–orbit coupling in second variation with smearing, +0.008 from removing the smearing and +0.000 from the dipolar fields between the atoms (without a sample's shape). Half the change in each element's spin–orbit energy is Ag +0.008, Bi +0.096, Mn +0.189, Se −0.347. That splits what two elements cause together equally between them, and would add up to the first part if second order were exact.", "Orbital moments are means over a site's atoms, projected on orthogonalised (Löwdin) atomic orbitals, in second variation, and positive where parallel to the atom's spin.", "The anisotropy field 2|K|/M would be 0.68 T, but no field, magnetic hardness or energy product is given as a value, since K's sign isn't settled.", "The elements' parts nearly cancel, so second variation may be far off a self-consistent result.", "The dipolar part is summed over the spin density of the run without spin–orbit coupling. It leaves out each atom's field on itself, taking an atom to be all the points that lie nearest to it. With touching spheres as the atoms, it would be −0.001 meV per magnetic atom, in place of +0.000.", "In its projected form, r²SCAN sees the spin density only along the direction that is being tested, so a tilt of the spins away from that direction has no exchange field.", "The finest k-mesh has 1,000 points. The directions' energies are summed on it by tetrahedra, which have no smearing but converge more slowly with the k-mesh. The density, the spin and orbital moments and the elements' shares have a Gaussian smearing of 0.1 eV. The PAW data and the cutoff, of 528 eV, are the defaults of the DFT code.", "The remaining notes are on the crystal's structure and ground state.", "The ground state's Fermi level lies about 0.5 eV below a gap of about 0.4 eV, with 2 holes between them for every 15 atoms."]}, "run_times": {"this_property": ["r²SCAN single point (15 atoms, 5×5×5 k-mesh, spin-polarised): 52 s on 8 vCPUs (Intel Xeon).", "NumPy and SciPy, dipolar sum over the spin density: 14 s on 8 vCPUs (Intel Xeon).", "r²SCAN single point with force-theorem magnetic anisotropy, continued from the converged state (15 atoms, 5×5×5 k-mesh, 10×10×10 k-mesh for the non-self-consistent bands, spin-polarised): 6.8 min on 8 vCPUs (Intel Xeon).", "Together these used 63 vCPU-minutes."]}}